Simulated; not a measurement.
{"formula": "BaTeO4", "space_group": "P2_1/c", "property": "surface energy and band edges", "of": {"face": "(1 0 -2)", "termination": "BaO, with O at 0.62 Å beneath it as cut"}, "method": {"name": "r²SCAN on a slab, with HSE06 for the band edges that are marked so", "program": "dft", "known_error": "In our tests on ten faces, ionisation energies were on average 0.4 eV off in HSE06 and 0.8 in r²SCAN, and up to 1.1 and 1.7 too low (MgO), and seven faces' affinities 0.3 and 0.4 eV off on average, and up to 0.9 and 1.2; the surface energy is untested."}, "notes": ["The cut breaks 14.4 Ba–O (2.62 to 3.35 Å) bonds per nm², for the two new faces together.", "The slab is bare and stoichiometric. A learned potential (PET-OMat) chose its cut and starting positions, from which r²SCAN relaxed it, with its middle held. A reconstruction may have been missed.", "The values leave out spin–orbit coupling.", "The remaining notes are on the crystal's structure and ground state.", "The gap in r²SCAN is typically 20 to 30% too narrow, by our tests."], "values": {"surface_energy_J_per_m2": 0.62, "ionisation_energy_eV": 5.61, "electron_affinity_eV": 2.5, "ionisation_energy_hse06_eV": 6.45, "electron_affinity_hse06_eV": 2.22, "gap_at_face_eV": 3.1, "tensile_surface_stress_averaged_over_directions_N_per_m": 0.5, "outer_atoms_move_out_from_slab_middle_A": {"Ba": -0.32, "O": -0.05}}, "structure": {"cell": {"a": 5.957, "b": 5.045, "c": 14.485, "beta": 110.81}, "sites": [["Ba", "4e", 0.1523, 0.1885, 0.1619], ["Te", "4e", 0.4163, 0.2492, 0.4329], ["O", "4e", 0.1089, 0.1438, 0.3529], ["O", "4e", 0.286, 0.5687, 0.4744], ["O", "4e", 0.3912, 0.0746, 0.5537], ["O", "4e", 0.4911, 0.1303, 0.827]], "relaxed_in": "r²SCAN", "starting_structure": "a measured one from the Crystallography Open Database", "slab": {"atoms": 72, "thickness_A": 16.0, "surface_cell": {"a": 5.04, "b": 15.14, "gamma": 90.0}}}, "ground_state": {"method": "r²SCAN", "program": "dft", "energy_above_hull_meV_per_atom": 0, "magnetic_order": "none"}, "run_times": {"this_property": ["The learned potential PET-OMat, first guess at the structure, which DFT may not use (24 atoms): 15 s on 4 vCPUs (AMD EPYC).", "The learned potential PET-OMat, screening and relaxations of candidate slabs, 4 runs (at most 128 atoms): from 1.8 min (1 face) to 8.2 min (13 faces) on 16 vCPUs (AMD EPYC), summing to 14 min.", "r²SCAN relaxation in a fixed cell, 6 runs (cell with vacuum): from 16 s (24 atoms, 12 k-points, 7 steps) to 56 s (72 atoms, 8 k-points, 6 steps) on 16 vCPUs (AMD EPYC), summing to 3.7 min.", "r²SCAN single point, 7 runs: from 14 s (24 atoms, 32 k-points) to 25 s (24 atoms, 16 k-points, cell with vacuum) on 4 vCPUs (AMD EPYC), summing to 2.2 min.", "r²SCAN single point, 5 runs (cell with vacuum): from 18 s (48 atoms, 8 k-points) to 37 s (72 atoms, 8 k-points) on 16 vCPUs (AMD EPYC), summing to 2.1 min.", "r²SCAN single point with band energies, 3 runs (cell with vacuum): from 60 s (48 atoms, 16 k-points, bands at 28 k-points) to 70 s (72 atoms, 8 k-points, bands at 18 k-points) on 16 vCPUs (AMD EPYC), summing to 3.2 min.", "r²SCAN single point with band energies, 2 runs (24 atoms, 18 k-points, bands at 1 k-point): 13 to 15 s each on 4 vCPUs (AMD EPYC).", "HSE06 single point (24 atoms, 18 k-points): 14 s on 16 vCPUs (AMD EPYC).", "HSE06 single point, 3 runs (cell with vacuum): from 27 s (24 atoms, 9 k-points) to 41 s (48 atoms, 3 k-points) on 16 vCPUs (AMD EPYC), summing to 1.8 min.", "Together these used 6.9 vCPU-hours.", "These runs were for 3 cuts of its faces together."]}}